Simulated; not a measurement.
{"formula": "Sc2GaC", "space_group": "P6_3/mmc", "property": "orbital make-up of the electronic states", "method": {"name": "r²SCAN, with Löwdin's projections of the states", "program": "our DFT code", "known_error": "In our tests on 61 crystals, our DFT code and VASP agreed within 0.05 eV on a centre and 1 point on a share nine times in ten, but another choice of orbitals often changes a share by 10 to 60% of itself, and typically moves a centre by 0.1 eV, or by 0.3 for an early metal's d and 0.7 for a metal's p."}, "notes": ["Our DFT code projects the states on free atoms' orbitals, made orthogonal by Löwdin's method, and our own script averages over energy, so counts and shares are approximate.", "A shell's centre is the mean energy of the middle 80% of its filled states, over all its element's atoms, and its marks are the means around their 10% and 90% points. Its count includes its share of the bonds, so a formally empty shell has one too.", "Energies are from the Fermi level, and states are counted down to −17 eV. A shell may have gaps between its marks, so its centre is a mean and needn't be a level. Weight in a distant band can pull a mark far out, and the centre too.", "Densities of states are of both spins, and are converged to about 5%, except beside narrow peaks and in dips. Those at the Fermi level are averaged over about 0.1 eV, so beside a steep edge they take in its tail.", "The rest of the states lies in shells that aren't named, such as most elements' outer s, or in no orbital, as between the atoms. Most metals' empty p shells aren't projected on, so their neighbours' counts and shares take in part of that weight.", "The d shell of Sc is wide enough to take in part of the neighbours' states, so its weight in the filled states and at the Fermi level can be too high."], "values": {"filled_shells": {"Sc 3d": {"electrons_per_atom": 1.7, "centre_eV": null, "lower_mark_eV": null, "upper_mark_eV": -0.2}, "Ga 4s": {"electrons_per_atom": 1.4, "centre_eV": -5.28, "lower_mark_eV": -7.4, "upper_mark_eV": -2.5}, "Ga 4p": {"electrons_per_atom": 2.3, "centre_eV": -1.45, "lower_mark_eV": null, "upper_mark_eV": -0.1}, "C 2p": {"electrons_per_atom": 3.5, "centre_eV": -1.71, "lower_mark_eV": -2.9, "upper_mark_eV": -0.7}}, "states_at_the_fermi_level_per_eV_per_atom": 0.56, "mean_states_per_eV_per_atom_in_ranges_from_the_fermi_level": {"−1.5 to 0 eV": 0.81, "−0.3 to 0 eV": 1.05, "0 to 0.3 eV": 0.22, "0 to 1.5 eV": 0.34}, "shares_at_the_fermi_level_percent": {"Ga 4p": 48, "Sc 3d": 42, "C 2p": 4, "Ga 4s": 2, "the rest": 5}, "states_at_the_fermi_level_per_eV_per_atom_of_its_element": {"Sc 3d": 0.47, "Ga 4s": 0.045, "Ga 4p": 1.07, "C 2p": 0.079}}, "structure": {"cell": {"a": 3.298, "c": 14.641}, "sites": [["Sc", "4f", "1/3", "2/3", 0.5845], ["Ga", "2c", "1/3", "2/3", 0.25], ["C", "2a", 0, 0, 0]], "relaxed_in": "r²SCAN", "starting_structure": "a calculated one from the Materials Project"}, "ground_state": {"method": "r²SCAN", "program": "our DFT code", "energy_above_hull_meV_per_atom": 70, "magnetic_order": "none"}, "notes_on_the_results": {"notes": ["Part of Sc 3d lies far down, among the s bands, which pull its lower mark down to −6.8 eV, and can pull its centre too, which comes out at −1.76 eV, so neither is given as a value.", "Part of Ga 4p lies far down, among the s bands, which pull its lower mark down to −5.7 eV, so that isn't given as a value.", "Within 1.5 eV of the Fermi level the density of states, per eV and atom and averaged over about 0.1 eV, is highest (1.28) at −0.90 eV. It stays above half of that from −1.23 to −0.78 eV. Within 1.5 eV of the Fermi level it is lowest (0.16) at +0.35 eV."]}, "run_times": {"this_property": ["Our DFT code, r²SCAN single point with density of states (8 atoms, 432 k-points, 2,645-point k-mesh for the density of states, spin-polarised): 19 s on 16 vCPUs (Intel Xeon)."]}}